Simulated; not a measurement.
{"formula": "V6Cr5Co", "space_group": "Immm", "property": "orbital make-up of the electronic states", "method": {"name": "r²SCAN, with Löwdin's projections of the states", "program": "our DFT code", "known_error": "In our tests on 61 crystals, our DFT code and VASP agreed within 0.05 eV on a centre and 1 point on a share nine times in ten, but another choice of orbitals often changes a share by 10 to 60% of itself, and typically moves a centre by 0.1 eV, or by 0.3 for an early metal's d and 0.7 for a metal's p."}, "notes": ["Our DFT code projects the states on free atoms' orbitals, made orthogonal by Löwdin's method, and our own script averages over energy, so counts and shares are approximate.", "A shell's centre is the mean energy of the middle 80% of its filled states, over all its element's atoms, and its marks are the means around their 10% and 90% points. Its count includes its share of the bonds, so a formally empty shell has one too.", "Energies are from the Fermi level, and states are counted down to −12 eV, or −17 for V 3d and Cr 3d. A shell may have gaps between its marks, so its centre is a mean and needn't be a level. Weight in a distant band can pull a mark far out, and the centre too.", "Densities of states are of both spins, and are converged to about 5%, except beside narrow peaks and in dips. Those at the Fermi level are averaged over about 0.1 eV, so beside a steep edge they take in its tail.", "The rest of the states lies in shells that aren't named, such as most elements' outer s, or in no orbital, as between the atoms. Most metals' empty p shells aren't projected on, so their neighbours' counts and shares take in part of that weight.", "The remaining notes are on the crystal's structure and ground state.", "r²SCAN puts the magnetic metals Cr, Fe and Co too low in energy beside many of their compounds, so one that has been made can seem unstable, most of all where that element is among its competing phases.", "r²SCAN can give a metal moments that are too large, or that the real one lacks, and can choose the wrong order."], "structure": {"cell": {"a": 4.138, "b": 5.855, "c": 12.357}, "sites": [["V", "4g", 0, 0.2478, 0], ["V", "8l", 0, 0.251, 0.333], ["Cr", "2b", 0, 0.5, 0.5], ["Cr", "4i", 0, 0, 0.1665], ["Cr", "4j", 0.5, 0, 0.3352], ["Co", "2c", 0.5, 0.5, 0]], "relaxed_in": "r²SCAN", "starting_structure": "a calculated one from the Alexandria database"}, "values": {"filled_shells": {"V 3d": {"electrons_per_atom": 3.9, "centre_eV": -1.76, "lower_mark_eV": -3.4, "upper_mark_eV": -0.4}, "Cr 3d": {"electrons_per_atom": 5.2, "centre_eV": -1.69, "lower_mark_eV": -3.3, "upper_mark_eV": -0.5}, "Co 3d": {"electrons_per_atom": 7.8, "centre_eV": -2.63, "lower_mark_eV": -3.7, "upper_mark_eV": -1.1}}, "states_at_the_fermi_level_per_eV_per_atom": 0.61, "mean_states_per_eV_per_atom_in_ranges_from_the_fermi_level": {"−1.5 to 0 eV": 1.48, "−0.3 to 0 eV": 0.83, "0 to 0.3 eV": 0.47, "0 to 1.5 eV": 0.67}, "shares_at_the_fermi_level_percent": {"V 3d": 50, "Cr 3d": 29, "Co 3d": 5, "the rest": 16}, "states_at_the_fermi_level_per_eV_per_atom_of_its_element": {"V 3d": 0.62, "Cr 3d": 0.42, "Co 3d": 0.36}}, "ground_state": {"method": "r²SCAN", "program": "our DFT code", "energy_above_hull_meV_per_atom": 30, "magnetic_order": "ferrimagnetic"}, "notes_on_the_results": {"notes": ["Within 1.5 eV of the Fermi level the density of states, per eV and atom and averaged over about 0.1 eV, is highest (1.88) at −0.95 eV. It stays above half of that from −2.38 to −0.23 eV, which reaches beyond those 1.5 eV. Within 1.5 eV of the Fermi level it is lowest (0.41) at +0.25 eV."]}, "run_times": {"this_property": ["Our DFT code, r²SCAN single point with density of states (12 atoms, 9×9×9 k-mesh, 17×17×17 k-mesh for the density of states, spin-polarised): 2.4 min on 16 vCPUs (AMD EPYC)."]}}